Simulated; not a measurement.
{"property": "core-level binding energies and their shifts (XPS)", "surface": "amorphous InGaZnO₄ with 6.9 OH per nm²", "species": "What this step leaves on the surface.", "step": "First ligand exchange, on amorphous InGaZnO₄ with 6.9 OH per nm²: WF₆ binds at O–H and loses F as HF", "equation": "O–H* + WF₆ → O–WF₅* + HF", "notation": "A star marks what is bound to the surface.", "molecules": ["WF₆, tungsten hexafluoride", "HF, hydrogen fluoride"], "structure_from": "r²SCAN+rVV10 in our DFT code relaxed it, after a search with a learned potential. In that functional the step's energy is -1.19 eV, where a negative one is downhill. That doesn't show that the step occurs, and the product may have lower forms.", "series": ["Core levels after a step on several surfaces: WF₆ binds at X–H and loses F as HF, changing the surface"], "slab": "The slab was cut from a glass that the learned potential PET-MAD-S 1.6 quenched from the melt, and that r²SCAN+rVV10 relaxed to zero stress. Its lower part is held, and carries three split water molecules. That potential placed the water, and annealed the slab, and r²SCAN+rVV10 then chose among several forms. Here its cell has 55 O, 12 Zn, 12 In, 12 Ga, 13 H, W and 5 F in all, on 1.16 nm², which makes 0.86 of the added species per nm². This is one patch of 1.2 nm² of one glass, whose sites differ from each other and from other patches'. The clean face is metastable, as a rearranged form of a slab of 105 atoms lies about 0.4 eV lower in r²SCAN+rVV10.", "definition": "A binding energy is the energy that takes one electron out of that atom's core shell, with the other electrons relaxed and the nuclei held, as in the main line of an X-ray photoelectron spectrum (XPS). It counts from the clean face's vacuum level, with the substrate's own lines held where they are on the clean face, as spectra are aligned in practice. A measured spectrum counts from the sample's Fermi level, and so lies several eV lower, so it's the distances between the lines here, the substrate's included, that compare with one. A shift is this line less the other, so that a positive one is a higher binding energy. Its initial-state part is the change in the depth of the shell's Kohn–Sham level without a hole, and its final-state part is the rest, which is negative where the hole is better screened. Satellites, multiplets and vibrations are left out.", "method": "Plane-wave PAW DFT in VASP 6.6.1, in r²SCAN, HSE06 and PBEsol, all on that one structure, with a cutoff of 450 eV, real-space projectors, Gaussian smearing of 0.05 eV, the Γ point, and the Coulomb kernel cut off across the vacuum. The PAW files are O, Zn, In_d, Ga_d, H, W_sv_GW and F. Each energy is the difference of two self-consistent total energies, with and without the hole (ΔSCF). The hole is spherical and has no spin, and the rest of the core is frozen. The runs have no spin. The electron leaves the slab. Our own classical correction turns the thin slab, with a hole in every cell, into a thick solid with one hole. It treats the hole as a charge in a layered dielectric (after Komsa and Pasquarello, Phys. Rev. Lett. 110, 095505, 2013), whose permittivity is the slab's own answer to a field in r²SCAN. With a hole the bands' fillings are held, with few or no empty bands, so VASP's warnings of too few bands and of their order are expected. The energy is minimised until a step gains under 3 meV, or for at most 16 steps (twice, if those still gain over 30), in PBEsol from the ground state's orbitals, and then in each other functional from the last one's. That aims at the state which grows out of the ground state, though where the hole pulls an empty level down, electrons can drift into it. Charges are Bader's, from critic2, and count the hole's own. They're only a rough guide to a shift, since a hole makes its atom's basin swell, and the border between two atoms of one element moves easily. So a species' gain of Bader electrons overstates what the hole draws from the slab, most of all where its atom is bonded to the surface. A bond here is a distance within about 0.4 Å of the sum of two covalent radii.", "scale": "The calculation gives only differences, so each functional is made to match one measured line of each element, which no shift depends on: W 4f7/2 at 31.4 eV from the Fermi level in tungsten (as given by the X-Ray Data Booklet), with HSE06 made to match r²SCAN on a smaller cell of it; F 1s at 694.31 eV in HF gas (as given by Beach, 1985); O 1s at 539.9 eV in H2O gas (as given by Ozaki et al., 2016); Ga 2p3/2 at 1116.4 eV from the Fermi level in gallium (as given by the X-Ray Data Booklet), with HSE06 made to match r²SCAN on GaMe3 gas instead; In 3d5/2 at 443.9 eV from the Fermi level in indium (as given by the X-Ray Data Booklet), with HSE06 made to match r²SCAN on InMe3 gas instead; Zn 2p3/2 at 1021.8 eV from the Fermi level in zinc (as given by the X-Ray Data Booklet), with HSE06 made to match r²SCAN on ZnMe2 gas instead. ", "known_errors": "Our lab check was on OH, water and small molecules on oxides, half of them on TiO₂. r²SCAN missed 14 measured shifts between two lines of one element in one sample by 0.30 eV on average, or 11% of their mean size (HSE06 by 0.31 eV and PBEsol by 0.29 eV), and by 1.1 at most, and had the right sign in 14 of the 14 of 0.2 eV or more. It missed 4 distances between lines of unlike elements by 0.34 eV on average, or 0.16% (HSE06 by 0.26 eV and PBEsol by 0.53 eV), and by 0.5 at most. That met our own marks. It had no case like this one, with such a species on this sort of substrate, so these values' errors may be larger. A transition metal's own line in a compound is less sure: r²SCAN missed 6 measured shifts of Ti, Cr, Fe and Co between gases by 0.45 eV on average, or 18% (HSE06 by 0.30 eV). The scale of W, Ga, In and Zn is set in a metallic crystal, and carries over to other materials less well. On such scales r²SCAN's binding energies of gases were off from measurements by -0.1 to +0.1 eV for Sn, -1.2 to -0.3 eV for Ti, -1.1 to -0.3 eV for Cr, +0.3 to +0.4 eV for Fe and +0.2 to +0.9 eV for Co (at most 0.3%), and no other element was tested. A distance between such a line and another element's has that error too, and shifts between like compounds should be surer. On the molecules by which we chose the PAW files, r²SCAN's shifts differed on average from those of all-electron PySCF, whose whole core relaxes, by 0.07 eV for W (1%; 4 molecules; 0.03 eV in the final-state part alone), 0.03 eV for F (3%; 8 molecules; 0.01 eV in the final-state part alone), 0.03 eV for O (2%; 8 molecules; 0.05 eV in the final-state part alone), 0.04 eV for Ga (2%; 4 molecules; 0.29 eV in the final-state part alone), 0.04 eV for In (2%; 3 molecules; 0.08 eV in the final-state part alone) and 0.14 eV for Zn (6%; 3 molecules; 0.29 eV in the final-state part alone). In tests on a few insulators and semiconductors, a line moved by 0.03 eV on average and 0.16 at most with the holes twice as far apart, at the same coverage (21 holes, in PBEsol); by 0.03 eV on average and 0.10 at most with a thicker slab (9 holes, in PBEsol); by 0.01 eV on average and 0.08 at most with a finer k-mesh (15 holes, in PBEsol); by 0.03 eV on average and 0.13 at most with a cutoff of 600 eV and exact projectors (9 holes, in r²SCAN). Between our thin slabs of one compound, the distance of the substrate's own lines from each other varies by up to about 0.4 eV (0.7 in SrTiO₃). No shift of a surface species from a free molecule was checked against measurements, and such a one also has the error of the face's vacuum level. The lines are for this coverage, and include the field of the species in the other cells. In three PBEsol tests outside metals, a quarter of the coverage moved a line by 0.14 to 0.37 eV, or 14 to 27% of the species' change to the vacuum level. A line also depends on its structure: bonds 0.02 Å shorter moved one molecule's Hf 4f by 0.22 eV.", "doubts_on_the_structure": ["Each line's atom is described by its bonds in the structure that was used."], "substrate": {"about": "Its own lines are of a hole on one atom near the clean slab's middle, which is only 5 Å under its outermost atoms, moved by their initial-state shifts to the mean of that element's atoms there.", "binding_energy_eV": {"In 3d5/2": {"r²SCAN": 448.97, "HSE06": 449.05, "PBEsol": 448.82}, "Ga 2p3/2": {"r²SCAN": 1121.72, "HSE06": 1121.84, "PBEsol": 1121.49}, "Zn 2p3/2": {"r²SCAN": 1025.85, "HSE06": 1025.97, "PBEsol": 1025.75}, "O 1s": {"r²SCAN": 534.55, "HSE06": 534.54, "PBEsol": 534.64}}, "standard_deviation_of_those_atoms'_levels_in_r²SCAN_eV": {"In": 0.35, "Ga": 0.36, "Zn": 0.21, "O": 0.43}, "electronic_permittivity_in_the_slab's_middle_in_r²SCAN": 4.0, "change_of_the_vacuum_level_from_the_clean_face's_in_r²SCAN_eV": 0.7}, "lines": [{"line": "W 4f7/2", "atom": "W1", "which_is": "W in F5W, bonded to 5 F, and to 2 O of the surface", "atoms_like_it_with_itself": 1, "bond_lengths_ang": {"F": [1.85, 1.89, 1.91, 1.93, 2.12], "surface O": [1.79, 2.05]}, "height_over_the_clean_face's_outermost_heavy_atom_ang": 0.0, "rerun": "So r²SCAN and HSE06 were run again from r²SCAN's own ground state, which stops sooner, with less of that transfer, and those are the values here. Where a transfer is real, the first value may be the better one. PBEsol's correction for the images takes the new dipole too. At first r²SCAN gave 41.71 eV.", "doubt": "Its energy was slow to settle, probably as electrons drifted into a level that the hole pulls down. So every functional's value may include some or all of that transfer, and a measured line may be split, or lie higher. The functionals differ by over 1 eV, which is far more than usual.", "binding_energy_eV": {"r²SCAN": 41.98, "HSE06": 42.51, "PBEsol": 41.29}, "shifts": [{"from": "free WF6's W bonded to 6 F", "eV": {"r²SCAN": -3.89, "HSE06": -3.93, "PBEsol": -3.89}, "initial-state_part_in_r²SCAN_eV": -1.95, "final-state_part_in_r²SCAN_eV": -1.94}], "in_r²SCAN": {"bader_charge_without_and_with_the_hole_e": [3.29, 3.11], "species'_gain_of_bader_electrons_with_the_hole": 0.64, "correction_for_the_hole's_images_already_included_eV": 2.76}}, {"line": "F 1s", "atom": "F2", "which_is": "F in F5W, bonded to W, and to Ga of the surface", "atoms_like_it_with_itself": 1, "bond_lengths_ang": {"W": [2.12], "surface Ga": [1.94]}, "height_over_the_clean_face's_outermost_heavy_atom_ang": 0.5, "binding_energy_eV": {"r²SCAN": 690.46, "HSE06": 690.5, "PBEsol": 690.35}, "shifts": [{"from": "free WF6's F bonded to W", "eV": {"r²SCAN": -2.93, "HSE06": -2.95, "PBEsol": -2.99}, "initial-state_part_in_r²SCAN_eV": -1.8, "final-state_part_in_r²SCAN_eV": -1.13}], "in_r²SCAN": {"bader_charge_without_and_with_the_hole_e": [-0.7, 0.0], "species'_gain_of_bader_electrons_with_the_hole": 0.22, "correction_for_the_hole's_images_already_included_eV": 2.87}}, {"line": "F 1s", "atom": "F3", "which_is": "F in F5W, bonded to W", "atoms_like_it_with_itself": 4, "bond_lengths_ang": {"W": [1.91]}, "hydrogen_bonds": ["accepted from O, 1.98 Å from the H"], "height_over_the_clean_face's_outermost_heavy_atom_ang": 0.5, "binding_energy_eV": {"r²SCAN": 689.96, "HSE06": 690.04, "PBEsol": 689.86}, "shifts": [{"from": "free WF6's F bonded to W", "eV": {"r²SCAN": -3.43, "HSE06": -3.41, "PBEsol": -3.48}, "initial-state_part_in_r²SCAN_eV": -2.17, "final-state_part_in_r²SCAN_eV": -1.26}], "in_r²SCAN": {"bader_charge_without_and_with_the_hole_e": [-0.66, 0.03], "species'_gain_of_bader_electrons_with_the_hole": 0.31, "range_of_the_like_atoms'_initial-state_shifts_from_this_one_eV": [-0.1, 0.11], "correction_for_the_hole's_images_already_included_eV": 2.87}}, {"line": "O 1s", "atom": "O4", "which_is": "surface O bonded to H and Ga, and to W of the species", "atoms_like_it_with_itself": 1, "bond_lengths_ang": {"H": [0.97], "Ga": [1.97], "species W": [2.05]}, "hydrogen_bonds": ["donated to O, 2.25 Å from the H"], "height_over_the_clean_face's_outermost_heavy_atom_ang": -1.4, "binding_energy_eV": {"r²SCAN": 537.15, "HSE06": 537.24, "PBEsol": 537.04}, "shifts": [{"from": "the substrate's own line", "eV": {"r²SCAN": 2.6, "HSE06": 2.71, "PBEsol": 2.39}, "initial-state_part_in_r²SCAN_eV": 1.48, "final-state_part_in_r²SCAN_eV": 1.12}], "in_r²SCAN": {"bader_charge_without_and_with_the_hole_e": [-1.27, -0.83], "correction_for_the_hole's_images_already_included_eV": 2.7}}, {"line": "Ga 2p3/2", "atom": "Ga5", "which_is": "surface Ga bonded to 4 O, and to F of the species", "atoms_like_it_with_itself": 1, "bond_lengths_ang": {"O": [1.84, 1.86, 1.9, 1.97], "species F": [1.94]}, "height_over_the_clean_face's_outermost_heavy_atom_ang": -1.1, "binding_energy_eV": {"r²SCAN": 1122.46, "HSE06": 1122.64, "PBEsol": 1122.21}, "shifts": [{"from": "the substrate's own line", "eV": {"r²SCAN": 0.74, "HSE06": 0.8, "PBEsol": 0.72}, "initial-state_part_in_r²SCAN_eV": 0.2, "final-state_part_in_r²SCAN_eV": 0.54}], "in_r²SCAN": {"bader_charge_without_and_with_the_hole_e": [1.97, 2.38], "correction_for_the_hole's_images_already_included_eV": 2.67}}, {"line": "O 1s", "atom": "O6", "which_is": "surface O bonded to Ga, and to W of the species", "atoms_like_it_with_itself": 1, "bond_lengths_ang": {"Ga": [1.89], "species W": [1.79]}, "height_over_the_clean_face's_outermost_heavy_atom_ang": -0.5, "binding_energy_eV": {"r²SCAN": 536.63, "HSE06": 536.76, "PBEsol": 536.57}, "shifts": [{"from": "the substrate's own line", "eV": {"r²SCAN": 2.08, "HSE06": 2.23, "PBEsol": 1.93}, "initial-state_part_in_r²SCAN_eV": 1.71, "final-state_part_in_r²SCAN_eV": 0.37}], "in_r²SCAN": {"bader_charge_without_and_with_the_hole_e": [-1.05, -0.67], "correction_for_the_hole's_images_already_included_eV": 2.79}}], "agreement_of_the_functionals": {"shifts_whose_sign_they_agree_on": 6, "shifts_whose_sign_they_disagree_on": 0, "their_mean_span": "0.14 eV, or 6% of the shifts' mean size"}, "clean_face's_top_atoms'_binding_energies_in_r²SCAN_eV": ["O bonded to H, Ga and In, 2.7 Å deep: 535.99", "O bonded to H, Ga and In, 0.3 Å deep: 537.20", "Ga bonded to 4 O, 2.0 Å deep: 1121.90", "Ga bonded to 4 O, 2.5 Å deep: 1122.23", "O bonded to H and Ga, 0.0 Å deep: 536.09", "O bonded to H and Ga, 0.4 Å deep: 536.46", "O bonded to H and 2 Zn, 1.8 Å deep: 536.45", "O bonded to H, In and Zn, 0.5 Å deep: 535.83", "Ga bonded to 5 O, 1.8 Å deep: 1122.26"], "structure": {"about": "In Å, with z along the outward normal. The atoms with lines are numbered, and the rest of the species and the slab's nearest atoms follow.", "cell_ang": [[10.829, 0.0, 0.0], [0.318, 10.751, 0.0], [0.0, 0.0, 24.0]], "atoms": ["W1 0.00 0.00 0.00", "F2 2.04 -0.31 0.48", "F3 -0.41 -1.80 0.49", "O4 1.08 -0.95 -1.46", "Ga5 2.98 -0.51 -1.20", "O6 0.56 1.60 -0.60", "F 0.22 0.29 1.82", "F -1.68 0.69 0.51", "F -1.18 -0.34 -1.48", "H 0.69 -0.99 -2.35", "O 3.68 -2.00 -2.02", "O 2.94 1.06 -2.18", "Ga 1.55 2.24 -2.08", "O 4.78 -0.21 -0.66", "H -2.44 1.66 -0.98", "H -1.54 -3.01 -0.60", "O -2.73 1.84 -1.88", "Zn 4.83 1.54 -1.32", "H 7.13 0.45 -2.39", "Zn -1.45 1.70 -3.37", "O 0.48 1.59 -3.42", "Ga 5.58 -1.52 -1.82", "O -1.77 -3.68 -1.26", "O 1.71 -1.15 -4.35", "O -1.19 -2.25 -3.92", "O 1.13 -3.94 -2.60", "O 2.12 3.92 -2.38", "Ga 2.92 -3.54 -2.60", "O 6.59 -0.25 -2.82", "O -2.18 0.44 -4.68", "Ga -0.74 -3.61 -2.81", "Ga 1.65 0.68 -4.52"]}, "run_times": ["the ground state of a slab in VASP, in PBEsol and then r²SCAN and then HSE06, with its answer to a field (110 atoms): 1,864 s on 16 vCPUs (AMD EPYC).", "a core hole of a slab in VASP, in PBEsol and then r²SCAN and then HSE06, 6 runs (110 atoms): 1,167 to 2,736 s each on 16 vCPUs (AMD EPYC, Intel Xeon).", "a core hole of a slab in VASP, in r²SCAN and then HSE06 (110 atoms): 2,255 s on 16 vCPUs (AMD EPYC)."]}